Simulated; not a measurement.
{"formula": "C14H15FN2O2S", "space_group": "P-1", "property": "effective masses", "method": {"name": "r²SCAN+rVV10 without spin–orbit coupling or phonons, as the bare bands' conductivity masses, averaged over each edge's carriers at 300 K", "program": "The DFT code and BoltzTraP2 26.3.1"}, "notes": ["A carrier's mass is the harmonic mean over directions.", "The distance to the next band is the least at one k-point, among the states within 0.1 eV of the edge.", "A density-of-states mass gives the effective density of states at 300 K, and can lie under the conductivity mass where a band isn't parabolic.", "Values are capped at 50 mₑ. A heavier mass is only rough, and the interpolation's noise can make it far too light.", "Coordinates of k are in the reciprocal axes of the conventional cell.", "The remaining notes are on the crystal's structure and ground state.", "In a crystal of molecules, the gap in r²SCAN+rVV10 was typically 35 to 45% narrower than by G₀W₀ in our tests."], "caution": "Some of these results are doubtful; see the notes after them.", "values": {"electron_mass_mₑ": 8.5, "electron_masses_by_direction_mₑ": {"at 15° from the normal to the bc plane": 4.8, "at 14° from b": 8.2, "at 4° from the normal to the ab plane": 39}, "electron_density_of_states_mass_mₑ": 6.7, "effective_density_of_conduction_states_at_300_K_per_cm3": 4.4e+20, "conduction_bottom_at": "Γ", "distance_to_the_next_conduction_band_eV": 0.01, "hole_mass_mₑ": 28, "hole_masses_by_direction_mₑ": {"at 8° from [110]": 15, "at 8° from [1−10]": 38, "at 4° from the normal to the ab plane": "over 50"}, "hole_density_of_states_mass_mₑ": 13, "effective_density_of_valence_states_at_300_K_per_cm3": 1.1e+21, "valence_top_at": "near k = (0.37, 0.4, −0.08)", "distance_to_the_next_valence_band_eV": 0.06}, "structure": {"cell": {"a": 7.214, "b": 9.26, "c": 11.159, "alpha": 69.22, "beta": 87.68, "gamma": 69.77}, "sites": [["C", "2i", 0.0163, 0.371, 0.1618], ["C", "2i", 0.0227, 0.7378, 0.3606], ["C", "2i", 0.128, 0.469, 0.1776], ["C", "2i", 0.1401, 0.2109, 0.1478], ["C", "2i", 0.1401, 0.6638, 0.2686], ["C", "2i", 0.175, 0.8146, 0.9003], ["C", "2i", 0.1825, 0.5907, 0.8339], ["C", "2i", 0.1829, 0.0876, 0.394], ["C", "2i", 0.2397, 0.0747, 0.2763], ["C", "2i", 0.275, 0.9612, 0.5096], ["C", "2i", 0.3288, 0.4435, 0.8143], ["C", "2i", 0.3907, 0.9315, 0.2755], ["C", "2i", 0.4247, 0.8229, 0.5044], ["C", "2i", 0.4848, 0.8044, 0.3898], ["H", "2i", 0.0198, 0.6411, 0.4514], ["H", "2i", 0.0874, 0.0738, 0.042], ["H", "2i", 0.0663, 0.1981, 0.3962], ["H", "2i", 0.0899, 0.8164, 0.3811], ["H", "2i", 0.1293, 0.1869, 0.6815], ["H", "2i", 0.1432, 0.758, 0.1763], ["H", "2i", 0.2343, 0.9699, 0.602], ["H", "2i", 0.2579, 0.2296, 0.0859], ["H", "2i", 0.2771, 0.3401, 0.8431], ["H", "2i", 0.2925, 0.5859, 0.3078], ["H", "2i", 0.3518, 0.4757, 0.712], ["H", "2i", 0.4181, 0.6638, 0.8496], ["H", "2i", 0.3954, 0.3061, 0.6087], ["H", "2i", 0.4353, 0.9191, 0.1847], ["H", "2i", 0.4711, 0.4072, 0.8672], ["O", "2i", 0.0408, 0.5623, 0.2467], ["O", "2i", 0.2892, 0.4621, 0.1361], ["N", "2i", 0.016, 0.1583, 0.0836], ["N", "2i", 0.2681, 0.6962, 0.8503], ["S", "2i", 0.3029, 0.9143, 0.9417], ["F", "2i", 0.4817, 0.2994, 0.3842]], "relaxed_in": "r²SCAN+rVV10", "starting_structure": "a measured one from the Crystallography Open Database"}, "ground_state": {"method": "r²SCAN+rVV10", "program": "dft", "energy_above_hull_meV_per_atom": 204, "magnetic_order": "none"}, "notes_on_the_results": {"notes": ["Holes, whose edge lies at a point near k = (0.37, 0.4, −0.08): 15.0 mₑ at 8° from [110], 38.2 at 8° from [1−10] and 68 at 4° from the normal to the ab plane, with a harmonic mean of 27.9. Their density-of-states mass, with all bands and valleys, is 12.5 mₑ. At the edge's own wavevector, the next band lies 0.14 eV lower. Among the states within 0.1 eV of the edge, that vertical distance falls to about 0.06 eV.", "HSE06 puts the valence top at zone-boundary point k = (0.5, 0.5, 0), so the holes' masses may differ from these.", "The remaining notes are on the crystal's structure and ground state.", "Its volume ends 7% smaller than in the measured structure from which it began. The calculation leaves out thermal and zero-point expansion."], "on_the_method": {"known_error": "We have no test on crystals of molecules or on bands as narrow as its electrons' and holes', whose masses depend strongly on the functional, and whose real carriers often hop as small polarons."}}, "run_times": {"this_property": ["r²SCAN+rVV10 single point with band energies, 5 runs (70 atoms, 18 k-points): from 18 s (bands at 1 k-point) to 4.3 min (bands at 320 k-points) on 16 vCPUs (Intel Xeon), summing to 8.2 min.", "BoltzTraP2, band interpolation and Boltzmann transport (70 atoms, 7 bands, 314 irreducible k-points): 3 s on 4 vCPUs (AMD EPYC).", "Together these used 2.2 vCPU-hours."]}}